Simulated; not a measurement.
{"formula": "EuMoH5", "space_group": "P2_1/m", "property": "relaxed structure and formation energy", "method": {"name": "r²SCAN", "program": "dft", "known_error": "On compounds other than oxides and halides in our tests, it missed measured formation enthalpies by 0.06 eV per atom and volumes by 1.6% on average. Its competing phases and elements may have used any of our builds. Put on one zero, their energies agreed within 0.13 meV per atom in nine of ten, but about one magnetic run in fifty ended in another state."}, "notes": ["A learned potential took the relaxation's first steps, and DFT finished it. No distortion of lower symmetry was looked for, except any that an order of spins or orbitals brings, so the crystal may be unstable against one.", "The hull is built from a list of measured and predicted phases of these elements, in the same method. Most of those were relaxed by a learned potential and then loosely by DFT, which in a few left the potential's cell as it was.", "In our tests the cohesive energies of 22 transition metals missed by 0.4 eV per atom on average, and a compound carries its elements' errors in proportion.", "The states at the Fermi level are averaged over about 0.1 eV.", "The formation energy leaves out zero-point energy, which matters with so much hydrogen.", "A label such as Eu1 counts that element's sites, in the structure's order.", "The formation energy is relative to distorted bcc Eu (antiferromagnetic in r²SCAN), bcc Mo and H₂ molecules.", "Our list of phases has no other structure of this formula, so none was compared.", "r²SCAN can make the volume of a compound of divalent Eu 5% too small.", "r²SCAN can choose the wrong magnetic order in a metal."], "caution": "Some of these results are doubtful; see the notes after them.", "values": {"formation_energy_eV_per_atom": -0.33, "energy_above_hull_meV_per_atom": 0, "cohesive_energy_eV_per_atom": 3.11, "band_gap_eV": 0.0, "states_at_fermi_level_per_eV_per_atom": 0.3, "unenhanced_sommerfeld_coefficient_mJ_per_K2_per_mol_of_atoms": 0.7, "density_g_per_cm3": 6.14, "volume_Å3_per_atom": 9.78, "magnetic_order": "ferromagnetic", "kind_of_order_is_decided_in_this_method": false, "net_moment_μB_per_formula_unit": 7.0, "dimensions_of_bonding": 3, "is_polar": false, "nearest_neighbours_Å": {"Mo–H": 1.77, "Eu–H": 2.42}, "neighbours": {"Eu1": "13 H (11 at 2.42 to 2.60 and 2 at 2.92 Å) and 3 Mo (1 at 3.42 and 2 at 3.46 Å)", "Eu2": "13 H at 2.43 to 2.86 Å and 7 Mo at 3.39 to 3.69 Å", "Mo1": "7 H at 1.77 to 1.87 Å, 2 Mo at 2.62 and 2.94 Å (Mo–Mo–Mo 112°) and 7 Eu at 3.42 to 3.63 Å", "Mo2": "7 H at 1.78 to 1.90 Å, 2 Mo at 2.62 and 2.94 Å (Mo–Mo–Mo 112°) and 3 Eu (2 at 3.39 and 1 at 3.40 Å)", "H1 and H2": "1 Mo at 1.78 to 1.84 Å and 3 Eu at 2.53 to 2.60 Å", "H3 and H6": "2 Mo at 1.85 to 1.90 Å (90 to 103° apart) and 2 Eu at 2.48 to 2.56 Å", "H4 and H5": "1 Mo at 1.77 to 1.80 Å and 3 Eu (2 at 2.42 to 2.45 and 1 at 2.86 to 2.92 Å)"}, "lowest_mixture_of_other_formulas": [{"formula": "Eu2H5", "space_group": "I4_1/amd", "share_of_atoms": 0.5, "formation_energy_eV_per_atom": -0.592, "structure_is_by_analogy": true}, {"formula": "Mo4H5", "space_group": "P-3m1", "share_of_atoms": 0.321, "formation_energy_eV_per_atom": 0.0, "structure_is_from": "our own calculations"}, {"formula": "H2", "share_of_atoms": 0.179}], "energy_above_that_mixture_meV_per_atom": -34}, "structure": {"cell": {"a": 4.616, "b": 4.91, "c": 12.079, "beta": 90.59}, "sites": [["Eu", "2e", 0.2339, 0.25, 0.4039], ["Eu", "2e", 0.7454, 0.25, 0.0963], ["Mo", "2e", 0.2402, 0.25, 0.6867], ["Mo", "2e", 0.7014, 0.25, 0.815], ["H", "2e", 0.4369, 0.25, 0.921], ["H", "2e", 0.9484, 0.25, 0.5812], ["H", "4f", 0.0214, 0.51, 0.2473], ["H", "4f", 0.1916, 0.51, 0.0792], ["H", "4f", 0.3255, 0.0225, 0.5782], ["H", "4f", 0.4849, 0.516, 0.7446]], "relaxed_in": "r²SCAN", "before_relaxation": {"source": "a guess, made by putting other elements into another crystal's structure, and relaxing or resizing it with learned potentials", "space_group": "P2_1/m", "cell": {"a": 4.56, "b": 4.972, "c": 12.109, "beta": 90.74}, "sites": [["Eu", "2e", 0.2335, 0.25, 0.4072], ["Eu", "2e", 0.744, 0.25, 0.0929], ["Mo", "2e", 0.2366, 0.25, 0.6855], ["Mo", "2e", 0.6959, 0.25, 0.8172], ["H", "2e", 0.4327, 0.25, 0.9248], ["H", "2e", 0.9377, 0.25, 0.5794], ["H", "4f", 0.0357, 0.5209, 0.2507], ["H", "4f", 0.2027, 0.5013, 0.0815], ["H", "4f", 0.3172, 0.0178, 0.5791], ["H", "4f", 0.4665, 0.5114, 0.7479]]}}, "notes_on_the_results": {"notes": ["Through its 13 H, each Eu shares faces with 2 Eu and 3 Mo, edges with 6 Eu and 4 Mo, and corners with 2 Eu. Through its 7 H, each Mo shares faces with 3 Eu, and edges with 4 Eu and 2 Mo.", "The relaxed crystal is itself among the listed phases, one built by analogy with a form of SrAlH₅.", "The magnetic order is undecided, since the lowest states are too close to rank with confidence.", "It has no gap, as the valence and conduction bands overlap, by at least 0.09 eV. r²SCAN puts europium's filled 4f states too high, which often closes a gap, and then makes its magnetic order unreliable. In that functional the crystal's electrons nearly fill whole bands, so the real one may well be a semiconductor."]}, "run_times": {"relaxation_and_ground_state": ["The learned potential PET-OMat, first guess at the structure, which DFT may not use (28 atoms): 10 s on 4 vCPUs (AMD EPYC).", "r²SCAN single point, 27 runs (spin-polarised): from 13 s (28 atoms, 168 k-points, light settings) to 3.4 min (56 atoms, 84 k-points, light settings) on 16 vCPUs, summing to 30 min.", "r²SCAN relaxation, 4 runs (28 atoms, spin-polarised): from 49 s (320 k-points, 2 steps) to 3.8 min (168 k-points, 11 steps) on 16 vCPUs (Intel Xeon), summing to 8.2 min.", "r²SCAN single point with band energies, 6 runs (28 atoms, 320 k-points, spin-polarised): from 29 s to 69 s (both of those: bands at 10 k-points) on 16 vCPUs (Intel Xeon), summing to 4.9 min.", "Together these used 11 vCPU-hours."]}}